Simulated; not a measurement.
{"formula": "HfZrZn2In", "space_group": "Amm2", "property": "Bader charges", "method": {"name": "r²SCAN, with Bader's analysis of the density", "program": "our DFT code", "known_error": "In our tests on over 100 crystals, our DFT code's and VASP's mean charges of an element differed by 0.01 e in the median, and by about 0.3 e at most, in perchlorates, where our DFT code's match a calculation with all the electrons."}, "notes": ["A Bader charge is not an oxidation state: in a salt it's usually smaller, and in an alloy it also counts how the atoms share the space.", "Our own script averages the atoms' charges, and gives any maximum of the density on a bond between two like atoms of a non-metal or metalloid to those atoms.", "Electrons between the atoms, as in an electride, count as an atom's unless the density has a maximum there.", "The values leave out spin–orbit coupling."], "values": {"mean_charges_e": {"Hf": 1.15, "Zr": 1.16, "Zn": -0.76, "In": -0.79}, "mean_basin_volumes_Å3": {"Hf": 17.1, "Zr": 16.8, "Zn": 17.3, "In": 24.6}}, "structure": {"cell": {"a": 3.201, "b": 4.282, "c": 13.568}, "sites": [["Hf", "2a", 0, 0, 0], ["Zr", "2a", 0, 0, 0.2456], ["Zn", "2b", 0.5, 0, 0.4218], ["Zn", "2b", 0.5, 0, 0.8266], ["In", "2b", 0.5, 0, 0.6227]], "relaxed_in": "r²SCAN", "starting_structure": "a calculated one from the Open Quantum Materials Database"}, "ground_state": {"method": "r²SCAN", "program": "our DFT code", "energy_above_hull_meV_per_atom": 0, "magnetic_order": "none"}, "run_times": {"this_property": ["Our DFT code, r²SCAN single point with Bader charges (5 atoms, 936 k-points): 35 s on 4 vCPUs (AMD EPYC)."]}}